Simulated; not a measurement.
{"material": "amorphous Al₀.₅Ge₀.₅O₁.₅N₀.₁₇ on GaN", "family": "amorphous insulators on GaN and silicon carbide", "design": {"channel": "GaN", "host": "Al", "guest": "Ge", "share": 0.5, "nitrogen": 0.1}, "what": "one periodic stack of amorphous Al₀.₅Ge₀.₅O₁.₅N₀.₁₇ and GaN(0001), with two interfaces", "formula": "Al24Ga120Ge24H18N130O78", "method": "Quenched from the melt with the learned potential PET-MAD, and partly relaxed in r²SCAN with the channel's inner planes held. The barriers use this stack's line-up, HSE06 edges for the channel, and dielectric-dependent PBE0 edges for the vibrating glass. The channel is two mirrored halves, whose backs are capped with hydrogen and face each other across a gap.", "check_against_measurements": {"summary": "Barriers for holes were compared with 18 photoemission values from three groups, mostly of simple oxides on GaN. A change of insulator within one group's values was 0.63 eV off, against 1.03 eV for predicting no change, but among the metal oxides alone it was hardly better than predicting no change. Barriers for electrons failed the same check (1.6 eV off, no better than no change), and oxynitrides, the interface's own dipole and the other properties are unchecked.", "properties": {"barrier for holes": {"bar": "missed, with an error in a change of 0.63 eV, where 0.5 was allowed and predicting no change gives 1.03", "least_change_taken_as_resolved": "0.65 eV"}}, "failed": {"barrier for electrons": "an error in a change of 1.63 eV, against a bar of 0.50 and 1.60 for predicting no change"}}, "known_limit": "Against 12 measured cases on GaN and SiC, ten of this method's conduction edges were within about 0.8 eV, as often high as low. MgO's was about 3 eV too low, and that of an oxide of Al and Ti 1.5 eV too high. So a change in the barrier for electrons between insulators was no better than predicting none.", "caveats": ["By our own rule, a cell is partly crystallised if its cations' strongest Bragg peak is over half a perfect crystal's. Glassy ones have 0.15 to 0.4 of it, and some lie between.", "The hybrid's gaps of these glasses can miss those of real films by about 2 eV either way. Silica's is 9.9 eV against a measured 8.9 (Afanas'ev and Stesmans, 2000), and MgO's barriers on GaN are 2.3 eV for holes and 0.1 for electrons, against a measured 1.2 and 2.8 (Supardan and colleagues, 2019)."], "against_photoemission": "This very pair wasn't compared. In the check's Al₂O₃ on GaN, the insulator's conduction edge over the channel's valence edge is 0.13 eV above the median of 3 series of measurements (whose values span 0.8 eV), and the barrier for holes is within 0.1 eV of the median of 2 series of measurements (whose values span 0.8 eV). In the check's Al₀.₆₄Ti₀.₃₆O₁.₆₈ on GaN, the insulator's conduction edge over the channel's valence edge is 1.55 eV above one group's measured value, and the barrier for holes is 0.66 eV above one group's measured value. Nitrogen moves the valence edge, and this design may miss by another amount.", "quench_ps": 14.1, "partly_crystallised": false, "strongest_bragg_peak_of_the_cations": 0.17, "barriers_ev": {"electrons": 2.002, "holes": 0.849}, "r2scan_gap_at_one_k_point_ev": 1.448, "largest_force_left_ev_angstrom": 0.203, "structure_from_learned_potential": {"lattice_angstrom": [[9.567, 5.524, 0.0], [-9.567, 5.524, 0.0], [0.0, 0.0, 47.495]], "sites_fractional": [["Ga", 0.0019, 0.5025, 0.5939], ["Ga", 0.1687, 0.8367, 0.5899], ["Ga", 0.002, 0.0043, 0.5927], ["Ga", 0.1688, 0.3367, 0.5916], ["Ga", 0.3316, 0.6663, 0.5911], ["Ga", 0.3346, 0.1737, 0.5889], ["Ga", 0.4987, 0.506, 0.5923], ["Ga", 0.6645, 0.8352, 0.5922], ["Ga", 0.4988, 0.0093, 0.5906], ["Ga", 0.6698, 0.3392, 0.5896], ["Ga", 0.8235, 0.6623, 0.5932], ["Ga", 0.8285, 0.1668, 0.5898], ["N", 0.1653, 0.6677, 0.5771], ["N", 0.3314, 0.0049, 0.5762], ["N", 0.1642, 0.1688, 0.5769], ["N", 0.3325, 0.5012, 0.5767], ["N", 0.4977, 0.8389, 0.5784], ["N", 0.5038, 0.3421, 0.5772], ["N", 0.6636, 0.6704, 0.577], ["N", 0.8344, 0.0014, 0.578], ["N", 0.6648, 0.171, 0.5758], ["N", 0.8389, 0.5055, 0.5776], ["N", 0.9958, 0.8327, 0.5797], ["N", 0.9994, 0.3344, 0.5788], ["Ga", 0.1661, 0.666, 0.5366], ["Ga", 0.3333, 0.0004, 0.5357], ["Ga", 0.1657, 0.1668, 0.5362], ["Ga", 0.3337, 0.5, 0.5363], ["Ga", 0.4997, 0.8338, 0.5369], ["Ga", 0.5011, 0.3355, 0.5362], ["Ga", 0.6661, 0.6669, 0.5366], ["Ga", 0.8336, 0.9996, 0.5368], ["Ga", 0.6661, 0.1671, 0.5356], ["Ga", 0.8353, 0.5016, 0.5368], ["Ga", 0.9986, 0.8328, 0.5374], ["Ga", 0.0004, 0.3343, 0.5371], ["N", 0.0, 0.5, 0.5226], ["N", 0.1667, 0.8333, 0.5226], ["N", 0.0, 0.0, 0.5226], ["N", 0.1667, 0.3333, 0.5226], ["N", 0.3333, 0.6667, 0.5226], ["N", 0.3333, 0.1667, 0.5226], ["N", 0.5, 0.5, 0.5226], ["N", 0.6667, 0.8333, 0.5226], ["N", 0.5, 0.0, 0.5226], ["N", 0.6667, 0.3333, 0.5226], ["N", 0.8333, 0.6667, 0.5226], ["N", 0.8333, 0.1667, 0.5226], ["Ga", 0.0, 0.5, 0.4814], ["Ga", 0.1667, 0.8333, 0.4814], ["Ga", 0.0, 0.0, 0.4814], ["Ga", 0.1667, 0.3333, 0.4814], ["Ga", 0.3333, 0.6667, 0.4814], ["Ga", 0.3333, 0.1667, 0.4814], ["Ga", 0.5, 0.5, 0.4814], ["Ga", 0.6667, 0.8333, 0.4814], ["Ga", 0.5, 0.0, 0.4814], ["Ga", 0.6667, 0.3333, 0.4814], ["Ga", 0.8333, 0.6667, 0.4814], ["Ga", 0.8333, 0.1667, 0.4814], ["N", 0.1667, 0.6667, 0.4679], ["N", 0.3333, 1.0, 0.4679], ["N", 0.1667, 0.1667, 0.4679], ["N", 0.3333, 0.5, 0.4679], ["N", 0.5, 0.8333, 0.4679], ["N", 0.5, 0.3333, 0.4679], ["N", 0.6667, 0.6667, 0.4679], ["N", 0.8333, 1.0, 0.4679], ["N", 0.6667, 0.1667, 0.4679], ["N", 0.8333, 0.5, 0.4679], ["N", 0.0, 0.8333, 0.4679], ["N", 1.0, 0.3333, 0.4679], ["Ga", 0.1667, 0.6667, 0.4267], ["Ga", 0.3333, 1.0, 0.4267], ["Ga", 0.1667, 0.1667, 0.4267], ["Ga", 0.3333, 0.5, 0.4267], ["Ga", 0.5, 0.8333, 0.4267], ["Ga", 0.5, 0.3333, 0.4267], ["Ga", 0.6667, 0.6667, 0.4267], ["Ga", 0.8333, 1.0, 0.4267], ["Ga", 0.6667, 0.1667, 0.4267], ["Ga", 0.8333, 0.5, 0.4267], ["Ga", 0.0, 0.8333, 0.4267], ["Ga", 1.0, 0.3333, 0.4267], ["N", 0.0, 0.5, 0.4132], ["N", 0.1667, 0.8333, 0.4132], ["N", 0.0, 0.0, 0.4132], ["N", 0.1667, 0.3333, 0.4132], ["N", 0.3333, 0.6667, 0.4132], ["N", 0.3333, 0.1667, 0.4132], ["N", 0.5, 0.5, 0.4132], ["N", 0.6667, 0.8333, 0.4132], ["N", 0.5, 0.0, 0.4132], ["N", 0.6667, 0.3333, 0.4132], ["N", 0.8333, 0.6667, 0.4132], ["N", 0.8333, 0.1667, 0.4132], ["Ga", 0.0, 0.5, 0.372], ["Ga", 0.1667, 0.8333, 0.372], ["Ga", 0.0, 0.0, 0.372], ["Ga", 0.1667, 0.3333, 0.372], ["Ga", 0.3333, 0.6667, 0.372], ["Ga", 0.3333, 0.1667, 0.372], ["Ga", 0.5, 0.5, 0.372], ["Ga", 0.6667, 0.8333, 0.372], ["Ga", 0.5, 0.0, 0.372], ["Ga", 0.6667, 0.3333, 0.372], ["Ga", 0.8333, 0.6667, 0.372], ["Ga", 0.8333, 0.1667, 0.372], ["N", 0.1667, 0.6667, 0.3585], ["N", 0.3333, 1.0, 0.3585], ["N", 0.1667, 0.1667, 0.3585], ["N", 0.3333, 0.5, 0.3585], ["N", 0.5, 0.8333, 0.3585], ["N", 0.5, 0.3333, 0.3585], ["N", 0.6667, 0.6667, 0.3585], ["N", 0.8333, 1.0, 0.3585], ["N", 0.6667, 0.1667, 0.3585], ["N", 0.8333, 0.5, 0.3585], ["N", 0.0, 0.8333, 0.3585], ["N", 1.0, 0.3333, 0.3585], ["H", 0.3333, 1.0, 0.3371], ["H", 0.1667, 0.1667, 0.3371], ["H", 0.3333, 0.5, 0.3371], ["H", 0.5, 0.8333, 0.3371], ["H", 0.6667, 0.6667, 0.3371], ["H", 0.6667, 0.1667, 0.3371], ["H", 0.8333, 0.5, 0.3371], ["H", 0.0, 0.8333, 0.3371], ["H", 1.0, 0.3333, 0.3371], ["Ga", 0.0019, 0.4945, 0.0005], ["Ga", 0.1705, 0.8371, 0.0005], ["Ga", 0.9986, 0.9964, 0.0011], ["Ga", 0.1679, 0.3302, 0.0013], ["Ga", 0.3303, 0.6592, 0.9973], ["Ga", 0.3413, 0.1745, 0.9993], ["Ga", 0.505, 0.5041, 0.0021], ["Ga", 0.6697, 0.8314, 0.9973], ["Ga", 0.5024, 0.0039, 0.9972], ["Ga", 0.6729, 0.3318, 0.0018], ["Ga", 0.8357, 0.6648, 0.0021], ["Ga", 0.8306, 0.158, 0.9987], ["N", 0.1693, 0.6685, 0.0123], ["N", 0.3368, 0.0037, 0.0124], ["N", 0.1695, 0.1639, 0.0133], ["N", 0.3344, 0.4984, 0.0141], ["N", 0.4986, 0.8313, 0.0097], ["N", 0.5058, 0.3363, 0.0138], ["N", 0.6707, 0.669, 0.0143], ["N", 0.8326, 0.9938, 0.0141], ["N", 0.666, 0.162, 0.014], ["N", 0.8382, 0.4992, 0.0144], ["N", 0.004, 0.8329, 0.0143], ["N", 0.9981, 0.3247, 0.014], ["Ga", 0.1674, 0.667, 0.0541], ["Ga", 0.3346, 0.0009, 0.0541], ["Ga", 0.1671, 0.1662, 0.0546], ["Ga", 0.3332, 0.5002, 0.0549], ["Ga", 0.5001, 0.8334, 0.0529], ["Ga", 0.5007, 0.3335, 0.0549], ["Ga", 0.6675, 0.6681, 0.055], ["Ga", 0.8327, 0.9992, 0.0545], ["Ga", 0.6666, 0.1652, 0.0545], ["Ga", 0.8342, 0.4997, 0.0551], ["Ga", 0.0009, 0.8337, 0.0551], ["Ga", 0.9989, 0.3312, 0.0546], ["N", 0.0, 0.5, 0.0682], ["N", 0.1667, 0.8333, 0.0682], ["N", 0.0, 0.0, 0.0682], ["N", 0.1667, 0.3333, 0.0682], ["N", 0.3333, 0.6667, 0.0682], ["N", 0.3333, 0.1667, 0.0682], ["N", 0.5, 0.5, 0.0682], ["N", 0.6667, 0.8333, 0.0682], ["N", 0.5, 0.0, 0.0682], ["N", 0.6667, 0.3333, 0.0682], ["N", 0.8333, 0.6667, 0.0682], ["N", 0.8333, 0.1667, 0.0682], ["Ga", 0.0, 0.5, 0.1094], ["Ga", 0.1667, 0.8333, 0.1094], ["Ga", 0.0, 0.0, 0.1094], ["Ga", 0.1667, 0.3333, 0.1094], ["Ga", 0.3333, 0.6667, 0.1094], ["Ga", 0.3333, 0.1667, 0.1094], ["Ga", 0.5, 0.5, 0.1094], ["Ga", 0.6667, 0.8333, 0.1094], ["Ga", 0.5, 0.0, 0.1094], ["Ga", 0.6667, 0.3333, 0.1094], ["Ga", 0.8333, 0.6667, 0.1094], ["Ga", 0.8333, 0.1667, 0.1094], ["N", 0.1667, 0.6667, 0.1228], ["N", 0.3333, 1.0, 0.1228], ["N", 0.1667, 0.1667, 0.1228], ["N", 0.3333, 0.5, 0.1228], ["N", 0.5, 0.8333, 0.1228], ["N", 0.5, 0.3333, 0.1228], ["N", 0.6667, 0.6667, 0.1228], ["N", 0.8333, 1.0, 0.1228], ["N", 0.6667, 0.1667, 0.1228], ["N", 0.8333, 0.5, 0.1228], ["N", 0.0, 0.8333, 0.1228], ["N", 1.0, 0.3333, 0.1228], ["Ga", 0.1667, 0.6667, 0.164], ["Ga", 0.3333, 1.0, 0.164], ["Ga", 0.1667, 0.1667, 0.164], ["Ga", 0.3333, 0.5, 0.164], ["Ga", 0.5, 0.8333, 0.164], ["Ga", 0.5, 0.3333, 0.164], ["Ga", 0.6667, 0.6667, 0.164], ["Ga", 0.8333, 1.0, 0.164], ["Ga", 0.6667, 0.1667, 0.164], ["Ga", 0.8333, 0.5, 0.164], ["Ga", 0.0, 0.8333, 0.164], ["Ga", 1.0, 0.3333, 0.164], ["N", 0.0, 0.5, 0.1775], ["N", 0.1667, 0.8333, 0.1775], ["N", 0.0, 0.0, 0.1775], ["N", 0.1667, 0.3333, 0.1775], ["N", 0.3333, 0.6667, 0.1775], ["N", 0.3333, 0.1667, 0.1775], ["N", 0.5, 0.5, 0.1775], ["N", 0.6667, 0.8333, 0.1775], ["N", 0.5, 0.0, 0.1775], ["N", 0.6667, 0.3333, 0.1775], ["N", 0.8333, 0.6667, 0.1775], ["N", 0.8333, 0.1667, 0.1775], ["Ga", 0.0, 0.5, 0.2187], ["Ga", 0.1667, 0.8333, 0.2187], ["Ga", 0.0, 0.0, 0.2187], ["Ga", 0.1667, 0.3333, 0.2187], ["Ga", 0.3333, 0.6667, 0.2187], ["Ga", 0.3333, 0.1667, 0.2187], ["Ga", 0.5, 0.5, 0.2187], ["Ga", 0.6667, 0.8333, 0.2187], ["Ga", 0.5, 0.0, 0.2187], ["Ga", 0.6667, 0.3333, 0.2187], ["Ga", 0.8333, 0.6667, 0.2187], ["Ga", 0.8333, 0.1667, 0.2187], ["N", 0.1667, 0.6667, 0.2322], ["N", 0.3333, 1.0, 0.2322], ["N", 0.1667, 0.1667, 0.2322], ["N", 0.3333, 0.5, 0.2322], ["N", 0.5, 0.8333, 0.2322], ["N", 0.5, 0.3333, 0.2322], ["N", 0.6667, 0.6667, 0.2322], ["N", 0.8333, 1.0, 0.2322], ["N", 0.6667, 0.1667, 0.2322], ["N", 0.8333, 0.5, 0.2322], ["N", 0.0, 0.8333, 0.2322], ["N", 1.0, 0.3333, 0.2322], ["H", 0.3333, 1.0, 0.2537], ["H", 0.1667, 0.1667, 0.2537], ["H", 0.3333, 0.5, 0.2537], ["H", 0.5, 0.8333, 0.2537], ["H", 0.6667, 0.6667, 0.2537], ["H", 0.6667, 0.1667, 0.2537], ["H", 0.8333, 0.5, 0.2537], ["H", 0.0, 0.8333, 0.2537], ["H", 1.0, 0.3333, 0.2537], ["O", 0.2149, 0.991, 0.8584], ["O", 0.1754, 0.3227, 0.9614], ["O", 0.5793, 0.4277, 0.7277], ["Ge", 0.324, 0.0288, 0.9384], ["O", 0.1192, 0.1573, 0.6786], ["N", 0.6647, 0.8343, 0.6316], ["O", 0.8925, 0.1939, 0.875], ["Al", 0.6814, 0.4736, 0.6525], ["O", 0.6663, 0.5887, 0.6769], ["Ge", 0.7657, 0.2329, 0.8862], ["O", 0.6227, 0.4112, 0.921], ["Ge", 0.8303, 0.9907, 0.9435], ["Al", 0.7928, 0.4515, 0.9362], ["O", 0.4817, 0.0591, 0.8119], ["O", 0.6905, 0.7204, 0.7323], ["O", 0.7723, 0.1428, 0.6268], ["Al", 0.1758, 0.9292, 0.8209], ["O", 0.9466, 0.587, 0.9223], ["O", 0.0127, 0.1623, 0.9236], ["Ge", 0.4283, 0.8853, 0.8272], ["O", 0.3419, 0.3644, 0.6741], ["Al", 0.6973, 0.5944, 0.7138], ["Al", 0.001, 0.4664, 0.6713], ["O", 0.0116, 0.4738, 0.7153], ["O", 0.0602, 0.6462, 0.7622], ["O", 0.254, 0.0736, 0.7987], ["Ge", 0.9752, 0.9962, 0.6666], ["O", 0.4846, 0.5271, 0.6309], ["Al", 0.791, 0.4409, 0.8436], ["Ge", 0.3901, 0.0787, 0.7803], ["O", 0.9652, 0.8485, 0.6787], ["O", 0.8734, 0.6225, 0.7158], ["O", 0.6935, 0.6891, 0.8135], ["N", 0.3435, 0.1996, 0.958], ["O", 0.6365, 0.0697, 0.6723], ["O", 0.8042, 0.5286, 0.7702], ["Al", 0.1903, 0.684, 0.6472], ["Ge", 0.5701, 0.5333, 0.8291], ["Al", 0.1463, 0.1551, 0.9425], ["Ge", 0.8574, 0.8216, 0.8239], ["Al", 0.5468, 0.6683, 0.9326], ["O", 0.686, 0.8081, 0.9585], ["O", 0.7416, 0.9649, 0.7642], ["O", 0.1713, 0.8793, 0.9592], ["O", 0.5239, 0.2304, 0.7665], ["Al", 0.0193, 0.7497, 0.6964], ["O", 0.9402, 0.5503, 0.8232], ["Al", 0.3018, 0.0369, 0.7091], ["Ge", 0.5978, 0.2872, 0.7156], ["O", 0.6861, 0.3567, 0.8124], ["Al", 0.4958, 0.906, 0.8996], ["N", 0.833, 0.0164, 0.6772], ["N", 0.1135, 0.4459, 0.9078], ["O", 0.4191, 0.4614, 0.9161], ["N", 0.4354, 0.8969, 0.864], ["O", 0.2084, 0.8389, 0.6279], ["Al", 0.2563, 0.1467, 0.879], ["Ge", 0.186, 0.5111, 0.7145], ["Al", 0.6668, 0.855, 0.7371], ["O", 0.5075, 0.4367, 0.7991], ["O", 0.6965, 0.3253, 0.9639], ["O", 0.8533, 0.9736, 0.8187], ["O", 0.8706, 0.8105, 0.8607], ["Ge", 0.4257, 0.7736, 0.6954], ["N", 0.3041, 0.6857, 0.7254], ["Ge", 0.7128, 0.9918, 0.6495], ["N", 0.3402, 0.8228, 0.6699], ["Al", 0.2634, 0.8714, 0.8744], ["O", 0.7579, 0.3302, 0.7309], ["O", 0.3433, 0.9359, 0.9102], ["O", 0.2136, 0.0799, 0.9158], ["Ge", 0.353, 0.9672, 0.651], ["O", 0.9675, 0.827, 0.9115], ["Al", 0.3264, 0.5074, 0.6522], ["O", 0.6322, 0.0785, 0.9076], ["O", 0.7874, 0.9328, 0.9084], ["Ge", 0.4722, 0.3738, 0.9409], ["Ge", 0.154, 0.4659, 0.9455], ["Al", 0.8952, 0.5044, 0.7381], ["O", 0.2, 0.343, 0.6303], ["O", 0.014, 0.4643, 0.9633], ["O", 0.464, 0.6549, 0.6751], ["O", 0.1623, 0.2317, 0.8738], ["O", 0.0437, 0.0414, 0.6312], ["O", 0.6739, 0.2399, 0.857], ["Ge", 0.0513, 0.2658, 0.8928], ["Ge", 0.2408, 0.2225, 0.649], ["O", 0.4892, 0.7702, 0.9175], ["Ge", 0.9551, 0.6417, 0.7929], ["O", 0.4642, 0.5277, 0.8572], ["O", 0.1995, 0.3726, 0.7261], ["O", 0.3077, 0.6091, 0.9596], ["O", 0.1353, 0.7022, 0.8786], ["Al", 0.6724, 0.1613, 0.9429], ["O", 0.5469, 0.8506, 0.8095], ["O", 0.2497, 0.8184, 0.8202], ["O", 0.798, 0.3063, 0.9207], ["O", 0.0307, 0.518, 0.632], ["O", 0.4858, 0.0467, 0.958], ["O", 0.6727, 0.4994, 0.8569], ["O", 0.4983, 0.0601, 0.6283], ["O", 0.5271, 0.5227, 0.9632], ["O", 0.694, 0.3535, 0.628], ["O", 0.4325, 0.2738, 0.8816], ["Al", 0.2477, 0.2738, 0.7062], ["O", 0.8665, 0.6658, 0.9639], ["O", 0.8589, 0.2993, 0.6717], ["O", 0.5775, 0.8921, 0.7126], ["N", 0.9967, 0.8135, 0.8067], ["O", 0.4834, 0.1103, 0.7133], ["O", 0.7632, 0.1486, 0.8074], ["O", 0.7587, 0.6229, 0.6293], ["O", 0.268, 0.1555, 0.7247], ["Al", 0.6246, 0.3983, 0.781], ["O", 0.1797, 0.4973, 0.6753], ["Ge", 0.5278, 0.4584, 0.8845], ["Al", 0.6114, 0.6727, 0.6519], ["Al", 0.2226, 0.7772, 0.7446], ["Ge", 0.7224, 0.9816, 0.7995], ["O", 0.1698, 0.8561, 0.7176], ["N", 0.9901, 0.9847, 0.9603], ["Al", 0.6484, 0.1909, 0.8211], ["Ge", 0.7993, 0.1478, 0.6995], ["O", 0.3439, 0.9268, 0.7618], ["O", 0.0512, 0.6469, 0.6732], ["Ge", 0.9892, 0.8209, 0.9471], ["O", 0.3033, 0.6314, 0.6288], ["O", 0.8872, 0.4344, 0.8738], ["O", 0.2883, 0.0531, 0.6714], ["O", 0.6579, 0.6504, 0.9045], ["Al", 0.6916, 0.2276, 0.652], ["N", 0.7728, 0.0953, 0.9619], ["Ge", 0.0297, 0.5497, 0.8952], ["O", 0.6361, 0.3282, 0.6768], ["O", 0.3495, 0.1981, 0.6267], ["Ge", 0.8151, 0.8018, 0.8944]]}, "structure_after_r2scan": {"lattice_angstrom": [[9.567, 5.524, 0.0], [-9.567, 5.524, 0.0], [0.0, 0.0, 47.495]], "sites_fractional": [["Ga", 1.0, 0.5021, 0.5921], ["Ga", 0.1658, 0.8349, 0.5893], ["Ga", 0.9994, 0.0027, 0.5927], ["Ga", 0.1659, 0.3349, 0.5911], ["Ga", 0.3291, 0.6639, 0.5907], ["Ga", 0.3323, 0.1721, 0.5889], ["Ga", 0.4956, 0.5036, 0.5915], ["Ga", 0.6639, 0.832, 0.5924], ["Ga", 0.4959, 0.0078, 0.5902], ["Ga", 0.6677, 0.3387, 0.5876], ["Ga", 0.82, 0.6591, 0.5936], ["Ga", 0.8252, 0.1634, 0.5891], ["N", 0.1646, 0.6675, 0.5767], ["N", 0.3296, 0.0037, 0.5762], ["N", 0.1617, 0.1668, 0.5771], ["N", 0.3299, 0.4993, 0.5765], ["N", 0.4973, 0.8377, 0.5791], ["N", 0.5, 0.3398, 0.5769], ["N", 0.6616, 0.6681, 0.5771], ["N", 0.8322, 0.9989, 0.5781], ["N", 0.6624, 0.1689, 0.5755], ["N", 0.8369, 0.5053, 0.577], ["N", 0.9926, 0.8309, 0.5801], ["N", 0.9961, 0.3319, 0.5787], ["Ga", 0.1664, 0.6663, 0.5361], ["Ga", 0.3331, 0.0005, 0.5356], ["Ga", 0.1653, 0.1666, 0.5362], ["Ga", 0.3333, 0.4998, 0.536], ["Ga", 0.4999, 0.8338, 0.537], ["Ga", 0.5, 0.335, 0.5359], ["Ga", 0.6661, 0.6667, 0.5365], ["Ga", 0.8334, 0.9991, 0.5366], ["Ga", 0.6658, 0.1667, 0.5352], ["Ga", 0.8351, 0.5021, 0.5363], ["Ga", 0.9978, 0.8325, 0.5373], ["Ga", 0.0, 0.3338, 0.5367], ["N", 0.0, 0.5, 0.5226], ["N", 0.1667, 0.8333, 0.5226], ["N", 0.0, 0.0, 0.5226], ["N", 0.1667, 0.3333, 0.5226], ["N", 0.3333, 0.6667, 0.5226], ["N", 0.3333, 0.1667, 0.5226], ["N", 0.5, 0.5, 0.5226], ["N", 0.6667, 0.8333, 0.5226], ["N", 0.5, 0.0, 0.5226], ["N", 0.6667, 0.3333, 0.5226], ["N", 0.8333, 0.6667, 0.5226], ["N", 0.8333, 0.1667, 0.5226], ["Ga", 0.0, 0.5, 0.4814], ["Ga", 0.1667, 0.8333, 0.4814], ["Ga", 0.0, 0.0, 0.4814], ["Ga", 0.1667, 0.3333, 0.4814], ["Ga", 0.3333, 0.6667, 0.4814], ["Ga", 0.3333, 0.1667, 0.4814], ["Ga", 0.5, 0.5, 0.4814], ["Ga", 0.6667, 0.8333, 0.4814], ["Ga", 0.5, 0.0, 0.4814], ["Ga", 0.6667, 0.3333, 0.4814], ["Ga", 0.8333, 0.6667, 0.4814], ["Ga", 0.8333, 0.1667, 0.4814], ["N", 0.1667, 0.6667, 0.4679], ["N", 0.3333, 1.0, 0.4679], ["N", 0.1667, 0.1667, 0.4679], ["N", 0.3333, 0.5, 0.4679], ["N", 0.5, 0.8333, 0.4679], ["N", 0.5, 0.3333, 0.4679], ["N", 0.6667, 0.6667, 0.4679], ["N", 0.8333, 1.0, 0.4679], ["N", 0.6667, 0.1667, 0.4679], ["N", 0.8333, 0.5, 0.4679], ["N", 0.0, 0.8333, 0.4679], ["N", 1.0, 0.3333, 0.4679], ["Ga", 0.1667, 0.6667, 0.4267], ["Ga", 0.3333, 1.0, 0.4267], ["Ga", 0.1667, 0.1667, 0.4267], ["Ga", 0.3333, 0.5, 0.4267], ["Ga", 0.5, 0.8333, 0.4267], ["Ga", 0.5, 0.3333, 0.4267], ["Ga", 0.6667, 0.6667, 0.4267], ["Ga", 0.8333, 1.0, 0.4267], ["Ga", 0.6667, 0.1667, 0.4267], ["Ga", 0.8333, 0.5, 0.4267], ["Ga", 0.0, 0.8333, 0.4267], ["Ga", 1.0, 0.3333, 0.4267], ["N", 0.0, 0.5, 0.4132], ["N", 0.1667, 0.8333, 0.4132], ["N", 0.0, 0.0, 0.4132], ["N", 0.1667, 0.3333, 0.4132], ["N", 0.3333, 0.6667, 0.4132], ["N", 0.3333, 0.1667, 0.4132], ["N", 0.5, 0.5, 0.4132], ["N", 0.6667, 0.8333, 0.4132], ["N", 0.5, 0.0, 0.4132], ["N", 0.6667, 0.3333, 0.4132], ["N", 0.8333, 0.6667, 0.4132], ["N", 0.8333, 0.1667, 0.4132], ["Ga", 0.0, 0.5, 0.372], ["Ga", 0.1667, 0.8333, 0.372], ["Ga", 0.0, 0.0, 0.372], ["Ga", 0.1667, 0.3333, 0.372], ["Ga", 0.3333, 0.6667, 0.372], ["Ga", 0.3333, 0.1667, 0.372], ["Ga", 0.5, 0.5, 0.372], ["Ga", 0.6667, 0.8333, 0.372], ["Ga", 0.5, 0.0, 0.372], ["Ga", 0.6667, 0.3333, 0.372], ["Ga", 0.8333, 0.6667, 0.372], ["Ga", 0.8333, 0.1667, 0.372], ["N", 0.1667, 0.6667, 0.3585], ["N", 0.3333, 1.0, 0.3585], ["N", 0.1667, 0.1667, 0.3585], ["N", 0.3333, 0.5, 0.3585], ["N", 0.5, 0.8333, 0.3585], ["N", 0.5, 0.3333, 0.3585], ["N", 0.6667, 0.6667, 0.3585], ["N", 0.8333, 1.0, 0.3585], ["N", 0.6667, 0.1667, 0.3585], ["N", 0.8333, 0.5, 0.3585], ["N", 0.0, 0.8333, 0.3585], ["N", 1.0, 0.3333, 0.3585], ["H", 0.3333, 1.0, 0.3371], ["H", 0.1667, 0.1667, 0.3371], ["H", 0.3333, 0.5, 0.3371], ["H", 0.5, 0.8333, 0.3371], ["H", 0.6667, 0.6667, 0.3371], ["H", 0.6667, 0.1667, 0.3371], ["H", 0.8333, 0.5, 0.3371], ["H", 0.0, 0.8333, 0.3371], ["H", 1.0, 0.3333, 0.3371], ["Ga", 0.0018, 0.4948, 0.9997], ["Ga", 0.1719, 0.8373, 0.0011], ["Ga", 0.0015, 0.999, 0.0018], ["Ga", 0.1698, 0.3313, 0.0013], ["Ga", 0.3289, 0.659, 0.9973], ["Ga", 0.342, 0.1743, 0.9996], ["Ga", 0.5061, 0.5058, 0.0006], ["Ga", 0.6732, 0.8351, 0.9985], ["Ga", 0.5029, 0.0038, 0.9976], ["Ga", 0.6737, 0.3332, 0.0007], ["Ga", 0.8383, 0.6666, 0.0021], ["Ga", 0.833, 0.1605, 0.9987], ["N", 0.1683, 0.6679, 0.0125], ["N", 0.3385, 0.0044, 0.0128], ["N", 0.1719, 0.166, 0.0138], ["N", 0.337, 0.4998, 0.0137], ["N", 0.4993, 0.8317, 0.0099], ["N", 0.5075, 0.3387, 0.0132], ["N", 0.6714, 0.6687, 0.0139], ["N", 0.8353, 0.9969, 0.0146], ["N", 0.6674, 0.1639, 0.0136], ["N", 0.8384, 0.4991, 0.014], ["N", 0.0059, 0.8347, 0.0147], ["N", 0.0008, 0.327, 0.0139], ["Ga", 0.1668, 0.6665, 0.0541], ["Ga", 0.3347, 0.001, 0.0543], ["Ga", 0.1674, 0.1668, 0.0548], ["Ga", 0.3338, 0.5003, 0.0546], ["Ga", 0.4998, 0.8332, 0.053], ["Ga", 0.5012, 0.3344, 0.0545], ["Ga", 0.6671, 0.6674, 0.0547], ["Ga", 0.8331, 0.9998, 0.0548], ["Ga", 0.6668, 0.1658, 0.0543], ["Ga", 0.8342, 0.4995, 0.0548], ["Ga", 0.0009, 0.8338, 0.0553], ["Ga", 0.9993, 0.3317, 0.0545], ["N", 0.0, 0.5, 0.0682], ["N", 0.1667, 0.8333, 0.0682], ["N", 0.0, 0.0, 0.0682], ["N", 0.1667, 0.3333, 0.0682], ["N", 0.3333, 0.6667, 0.0682], ["N", 0.3333, 0.1667, 0.0682], ["N", 0.5, 0.5, 0.0682], ["N", 0.6667, 0.8333, 0.0682], ["N", 0.5, 0.0, 0.0682], ["N", 0.6667, 0.3333, 0.0682], ["N", 0.8333, 0.6667, 0.0682], ["N", 0.8333, 0.1667, 0.0682], ["Ga", 0.0, 0.5, 0.1094], ["Ga", 0.1667, 0.8333, 0.1094], ["Ga", 0.0, 0.0, 0.1094], ["Ga", 0.1667, 0.3333, 0.1094], ["Ga", 0.3333, 0.6667, 0.1094], ["Ga", 0.3333, 0.1667, 0.1094], ["Ga", 0.5, 0.5, 0.1094], ["Ga", 0.6667, 0.8333, 0.1094], ["Ga", 0.5, 0.0, 0.1094], ["Ga", 0.6667, 0.3333, 0.1094], ["Ga", 0.8333, 0.6667, 0.1094], ["Ga", 0.8333, 0.1667, 0.1094], ["N", 0.1667, 0.6667, 0.1228], ["N", 0.3333, 1.0, 0.1228], ["N", 0.1667, 0.1667, 0.1228], ["N", 0.3333, 0.5, 0.1228], ["N", 0.5, 0.8333, 0.1228], ["N", 0.5, 0.3333, 0.1228], ["N", 0.6667, 0.6667, 0.1228], ["N", 0.8333, 1.0, 0.1228], ["N", 0.6667, 0.1667, 0.1228], ["N", 0.8333, 0.5, 0.1228], ["N", 0.0, 0.8333, 0.1228], ["N", 1.0, 0.3333, 0.1228], ["Ga", 0.1667, 0.6667, 0.164], ["Ga", 0.3333, 1.0, 0.164], ["Ga", 0.1667, 0.1667, 0.164], ["Ga", 0.3333, 0.5, 0.164], ["Ga", 0.5, 0.8333, 0.164], ["Ga", 0.5, 0.3333, 0.164], ["Ga", 0.6667, 0.6667, 0.164], ["Ga", 0.8333, 1.0, 0.164], ["Ga", 0.6667, 0.1667, 0.164], ["Ga", 0.8333, 0.5, 0.164], ["Ga", 0.0, 0.8333, 0.164], ["Ga", 1.0, 0.3333, 0.164], ["N", 0.0, 0.5, 0.1775], ["N", 0.1667, 0.8333, 0.1775], ["N", 0.0, 0.0, 0.1775], ["N", 0.1667, 0.3333, 0.1775], ["N", 0.3333, 0.6667, 0.1775], ["N", 0.3333, 0.1667, 0.1775], ["N", 0.5, 0.5, 0.1775], ["N", 0.6667, 0.8333, 0.1775], ["N", 0.5, 0.0, 0.1775], ["N", 0.6667, 0.3333, 0.1775], ["N", 0.8333, 0.6667, 0.1775], ["N", 0.8333, 0.1667, 0.1775], ["Ga", 0.0, 0.5, 0.2187], ["Ga", 0.1667, 0.8333, 0.2187], ["Ga", 0.0, 0.0, 0.2187], ["Ga", 0.1667, 0.3333, 0.2187], ["Ga", 0.3333, 0.6667, 0.2187], ["Ga", 0.3333, 0.1667, 0.2187], ["Ga", 0.5, 0.5, 0.2187], ["Ga", 0.6667, 0.8333, 0.2187], ["Ga", 0.5, 0.0, 0.2187], ["Ga", 0.6667, 0.3333, 0.2187], ["Ga", 0.8333, 0.6667, 0.2187], ["Ga", 0.8333, 0.1667, 0.2187], ["N", 0.1667, 0.6667, 0.2322], ["N", 0.3333, 1.0, 0.2322], ["N", 0.1667, 0.1667, 0.2322], ["N", 0.3333, 0.5, 0.2322], ["N", 0.5, 0.8333, 0.2322], ["N", 0.5, 0.3333, 0.2322], ["N", 0.6667, 0.6667, 0.2322], ["N", 0.8333, 1.0, 0.2322], ["N", 0.6667, 0.1667, 0.2322], ["N", 0.8333, 0.5, 0.2322], ["N", 0.0, 0.8333, 0.2322], ["N", 1.0, 0.3333, 0.2322], ["H", 0.3333, 1.0, 0.2537], ["H", 0.1667, 0.1667, 0.2537], ["H", 0.3333, 0.5, 0.2537], ["H", 0.5, 0.8333, 0.2537], ["H", 0.6667, 0.6667, 0.2537], ["H", 0.6667, 0.1667, 0.2537], ["H", 0.8333, 0.5, 0.2537], ["H", 0.0, 0.8333, 0.2537], ["H", 1.0, 0.3333, 0.2537], ["O", 0.2022, 0.9656, 0.8587], ["O", 0.179, 0.3223, 0.9615], ["O", 0.627, 0.3998, 0.7285], ["Ge", 0.3261, 0.023, 0.9387], ["O", 0.1122, 0.1583, 0.6792], ["N", 0.6726, 0.8258, 0.6327], ["O", 0.8937, 0.1753, 0.8758], ["Al", 0.6651, 0.454, 0.6512], ["O", 0.6536, 0.5633, 0.6772], ["Ge", 0.7648, 0.2129, 0.8857], ["O", 0.6081, 0.3894, 0.9175], ["Ge", 0.8495, 0.0046, 0.9434], ["Al", 0.78, 0.4356, 0.9331], ["O", 0.48, 0.0406, 0.8129], ["O", 0.6319, 0.6596, 0.7318], ["O", 0.7555, 0.1244, 0.6259], ["Al", 0.1733, 0.9148, 0.8212], ["O", 0.9314, 0.5723, 0.92], ["O", 0.0213, 0.1591, 0.9237], ["Ge", 0.4193, 0.8629, 0.828], ["O", 0.3348, 0.3615, 0.6737], ["Al", 0.6888, 0.568, 0.7136], ["Al", 0.9922, 0.4654, 0.6666], ["O", 0.9923, 0.4647, 0.7181], ["O", 0.0668, 0.6552, 0.7631], ["O", 0.2549, 0.0587, 0.7987], ["Ge", 0.9697, 0.9995, 0.6679], ["O", 0.4777, 0.517, 0.6305], ["Al", 0.7909, 0.4179, 0.843], ["Ge", 0.3943, 0.0637, 0.7817], ["O", 0.9452, 0.8441, 0.6792], ["O", 0.8733, 0.6297, 0.7166], ["O", 0.6926, 0.6681, 0.8146], ["N", 0.3455, 0.1956, 0.9586], ["O", 0.6261, 0.0597, 0.6712], ["O", 0.8114, 0.5154, 0.7706], ["Al", 0.1886, 0.6834, 0.6465], ["Ge", 0.5701, 0.5085, 0.8291], ["Al", 0.1585, 0.1584, 0.9428], ["Ge", 0.8514, 0.805, 0.8264], ["Al", 0.5817, 0.6932, 0.9351], ["O", 0.7026, 0.8174, 0.9605], ["O", 0.7296, 0.9136, 0.7644], ["O", 0.1769, 0.8796, 0.96], ["O", 0.5301, 0.2094, 0.7659], ["Al", 0.0128, 0.7507, 0.6951], ["O", 0.9431, 0.5338, 0.8235], ["Al", 0.2822, 0.0305, 0.7087], ["Ge", 0.5896, 0.2438, 0.7123], ["O", 0.6943, 0.3364, 0.8111], ["Al", 0.4903, 0.8904, 0.9002], ["N", 0.8289, 0.0255, 0.6792], ["N", 0.1096, 0.4357, 0.9079], ["O", 0.3889, 0.4006, 0.9114], ["N", 0.4244, 0.8714, 0.8647], ["O", 0.2048, 0.8368, 0.6274], ["Al", 0.2454, 0.1226, 0.8782], ["Ge", 0.1679, 0.5047, 0.7141], ["Al", 0.6357, 0.8091, 0.7379], ["O", 0.5136, 0.4174, 0.798], ["O", 0.6885, 0.3226, 0.9624], ["O", 0.8389, 0.9529, 0.8211], ["O", 0.8657, 0.7901, 0.8627], ["Ge", 0.4194, 0.7658, 0.6946], ["N", 0.2929, 0.6791, 0.7238], ["Ge", 0.7063, 0.9795, 0.6497], ["N", 0.3399, 0.8199, 0.6686], ["Al", 0.2571, 0.8545, 0.876], ["O", 0.7369, 0.2196, 0.7213], ["O", 0.3396, 0.9217, 0.911], ["O", 0.2205, 0.0764, 0.916], ["Ge", 0.3415, 0.963, 0.6513], ["O", 0.9823, 0.8305, 0.9124], ["Al", 0.3204, 0.5032, 0.6517], ["O", 0.6292, 0.0628, 0.9072], ["O", 0.7954, 0.9291, 0.9097], ["Ge", 0.4669, 0.3664, 0.9401], ["Ge", 0.1488, 0.4603, 0.9457], ["Al", 0.9195, 0.5385, 0.7407], ["O", 0.1922, 0.3395, 0.6301], ["O", 0.0039, 0.4541, 0.9626], ["O", 0.4577, 0.6476, 0.674], ["O", 0.1584, 0.2146, 0.8727], ["O", 0.0325, 0.0424, 0.6322], ["O", 0.6795, 0.2151, 0.8551], ["Ge", 0.0561, 0.259, 0.8924], ["Ge", 0.2316, 0.2194, 0.6486], ["O", 0.4922, 0.7632, 0.9199], ["Ge", 0.9597, 0.6352, 0.7953], ["O", 0.459, 0.4963, 0.8567], ["O", 0.1861, 0.3684, 0.7253], ["O", 0.2938, 0.6089, 0.9601], ["O", 0.1273, 0.6856, 0.8777], ["Al", 0.669, 0.1505, 0.9424], ["O", 0.536, 0.8263, 0.8096], ["O", 0.2448, 0.8024, 0.8182], ["O", 0.7901, 0.2921, 0.9195], ["O", 0.0259, 0.5219, 0.6303], ["O", 0.487, 0.0417, 0.9579], ["O", 0.6676, 0.469, 0.8564], ["O", 0.4902, 0.061, 0.6287], ["O", 0.5233, 0.523, 0.9604], ["O", 0.6862, 0.3451, 0.6261], ["O", 0.4245, 0.2286, 0.8742], ["Al", 0.2414, 0.2751, 0.706], ["O", 0.8761, 0.6726, 0.9643], ["O", 0.8506, 0.2977, 0.6684], ["O", 0.5758, 0.8741, 0.7121], ["N", 0.9918, 0.8033, 0.8077], ["O", 0.4561, 0.0758, 0.7107], ["O", 0.754, 0.1216, 0.8014], ["O", 0.7476, 0.6103, 0.6297], ["O", 0.2709, 0.1624, 0.7243], ["Al", 0.6299, 0.3775, 0.7806], ["O", 0.1647, 0.4913, 0.6749], ["Ge", 0.5067, 0.4051, 0.8822], ["Al", 0.6075, 0.6576, 0.652], ["Al", 0.2247, 0.7784, 0.7438], ["Ge", 0.7113, 0.9505, 0.7988], ["O", 0.1585, 0.852, 0.7177], ["N", 0.0012, 0.9916, 0.9611], ["Al", 0.6521, 0.1685, 0.8195], ["Ge", 0.7844, 0.1541, 0.6931], ["O", 0.3504, 0.9186, 0.7613], ["O", 0.0452, 0.6452, 0.6728], ["Ge", 0.9972, 0.8281, 0.9483], ["O", 0.2961, 0.6247, 0.6283], ["O", 0.8877, 0.4129, 0.8727], ["O", 0.2622, 0.0379, 0.671], ["O", 0.6724, 0.6492, 0.9098], ["Al", 0.6584, 0.2014, 0.6469], ["N", 0.781, 0.1001, 0.9616], ["Ge", 0.0226, 0.5345, 0.8948], ["O", 0.6138, 0.2982, 0.6744], ["O", 0.3387, 0.1886, 0.6271], ["Ge", 0.8219, 0.7938, 0.8969]]}, "definitions": "The barrier for holes is the channel's valence edge less the insulator's, and that for electrons is the insulator's conduction edge less the channel's. By our own rule, the glass's valence edge passes over one filled level for every 20 anions, which in oxides usually puts it 0.2 to 0.7 eV under the highest, and with nitrogen can put it further. Its conduction edge passes over up to as many empty levels that are spread over fewer than ten atoms.", "run_times": ["r²SCAN and HSE06 on the channel's crystal (4 atoms): 11 s on 16 vCPUs (Intel Xeon).", "melt, quench and vibrations of the glass with PET-MAD, 6 runs (123 atoms): 3,358 to 3,711 s each on 4 vCPUs (AMD EPYC).", "r²SCAN relaxation of the glass in the DFT code, 6 runs (123 atoms): 245 to 527 s each on 16 vCPUs (AMD EPYC, Intel Xeon).", "levels of the glass in the DFT code, once with HSE06 and twice with dielectric-dependent PBE0, 6 runs (123 atoms): 474 to 824 s each on 16 vCPUs (AMD EPYC, Intel Xeon).", "melt and quench of the insulator on the channel with PET-MAD, 10 runs (304 atoms): 665 to 2,648 s each on 16 vCPUs (AMD EPYC, Intel Xeon).", "r²SCAN relaxation of the stack in the DFT code, 10 runs (394 atoms): 432 to 2,229 s each on 16 vCPUs (AMD EPYC, Intel Xeon)."]}